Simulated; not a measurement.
{"formula": "Mg2TaMoO6", "space_group": "R3", "property": "band gap and magnetic moments under pressure", "method": {"name": "r²SCAN+U (U = 2.7 eV on Mo), from cells of slightly less and more volume with the shape and atoms relaxed, at 0 K", "program": "our DFT code", "known_error": "In our tests of r²SCAN on nine mostly stiff crystals without moments, the gap's dE/d ln V was on average 1.0 eV from the measured one and its dE/dP 7 meV per GPa, though a soft crystal's error per GPa can be many times that, and those tests say nothing of a magnet's slopes."}, "notes": ["The slopes leave out spin–orbit coupling, which can change them.", "The remaining notes are on the crystal's structure and ground state.", "In r²SCAN+U, our DFT code puts Mo₂O₃, of which our lists have no measured sample, 0.2 eV per Mo below a mixture of Mo and MoO₂, with the metal at its fitted energy. VASP, whose U acts on other orbitals, puts it 0.1 eV above. So the energy of a reaction in which trivalent Mo changes its valence is unsure by a few tenths of an eV per Mo, which can bear on the energy above the hull.", "The gap in r²SCAN+U may be too narrow, but a U on Mo or W can also open a gap in a crystal that is really a metal.", "r²SCAN+U can choose the wrong magnetic order, or give one to a crystal that really has none."], "structure": {"cell": {"a": 5.223, "c": 14.1}, "sites": [["Mg", "3a", 0, 0, 0], ["Mg", "3a", 0, 0, 0.4965], ["Ta", "3a", 0, 0, 0.2049], ["Mo", "3a", 0, 0, 0.7043], ["O", "9b", 0.0284, 0.3404, 0.2725], ["O", "9b", 0.0405, 0.6694, 0.7772]], "relaxed_in": "r²SCAN+U (U = 2.7 eV on Mo)", "starting_structure": "a calculated one from the Alexandria database"}, "values": {"gap_slope_with_pressure_meV_per_GPa": -8.6, "gap_slope_with_log_volume_eV": 1.58, "least_direct_gap_slope_with_log_volume_eV": 1.01, "log_moment_slope_with_log_volume": 0.13, "hydrostatic_bulk_modulus_GPa": 183}, "ground_state": {"method": "r²SCAN+U", "program": "our DFT code", "energy_above_hull_meV_per_atom": 25, "band_gap_eV": 3.16, "band_gap_with_spin_orbit_eV": 3.06, "magnetic_order": "antiferromagnetic"}, "notes_on_the_results": {"notes": ["With 2% less and more volume (steps of 0.02 in ln V), and the shape and atoms relaxed, in the same magnetic order, the pressure changes by +3.81 and −3.52 GPa, which is a bulk modulus of 183 GPa. Each 1% of volume changes a by 0.31% and c by 0.38%.", "The r²SCAN+U gap changes by −32 meV when squeezed and by +31 meV when stretched, so dE/d ln V is 1.58 eV and dE/dP is −8.6 meV per GPa.", "The least direct gap changes by −20 meV when squeezed and by +20 meV when stretched, so its dE/d ln V is 1.01 eV and its dE/dP is −5.5 meV per GPa.", "The integral of the spin density's size, which is 0.31 μB per atom, changes by −0.25% when squeezed and by +0.26% when stretched, so d ln m/d ln V is 0.13."]}, "run_times": {"this_property": ["Our DFT code, r²SCAN+U relaxation in a fixed cell, 5 runs (20 atoms, 196 k-points, spin-polarised): from 22 s (3 steps) to 32 s (6 steps) on 16 vCPUs (AMD EPYC), summing to 2.3 min.", "Our DFT code, r²SCAN+U single point with band energies, 3 runs (20 atoms, 196 k-points, bands at 30 k-points, spin-polarised): 20 to 27 s each on 16 vCPUs (AMD EPYC), summing to 68 s.", "Together these used 54 vCPU-minutes."]}}